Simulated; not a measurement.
{"formula": "Cs2HgSe2", "space_group": "Pbam", "property": "relaxed structure and formation energy", "method": {"name": "r²SCAN+rVV10", "program": "dft", "known_error": "On compounds with a large volume per atom in our tests, it missed measured formation enthalpies by 0.06 eV per atom and volumes by 1.7% on average. Its competing phases and elements may have used one too. Put on one zero, their energies agreed within 0.13 meV per atom in nine of ten, but about one magnetic run in fifty ended in another state."}, "notes": ["A learned potential took the relaxation's first steps, and DFT finished it. No distortion of lower symmetry was looked for, except any that an order of spins or orbitals brings, so the crystal may be unstable against one.", "The values with spin–orbit coupling rest on a further run, with no atom moved. All the others leave it out.", "The hull is built from a list of measured and predicted phases of these elements, in the same method. Most of those were relaxed by a learned potential and then loosely by DFT, which in a few left the potential's cell as it was.", "The formation energy is relative to bcc Cs, solid Hg and trigonal Se.", "Our list of phases has no other structure of this formula, so none was compared.", "The gap in r²SCAN+rVV10 is typically 20 to 30% too narrow, by our tests."], "values": {"formation_energy_eV_per_atom": -1.046, "energy_above_hull_meV_per_atom": 0, "cohesive_energy_eV_per_atom": 2.59, "band_gap_eV": 2.26, "gap_is_direct": false, "least_direct_gap_eV": 2.29, "density_g_per_cm3": 5.19, "volume_Å3_per_atom": 39.95, "magnetic_order": "none", "formation_energy_with_spin_orbit_eV_per_atom": -1.056, "band_gap_with_spin_orbit_eV": 2.18, "least_direct_gap_with_spin_orbit_eV": 2.26, "dimensions_of_bonding": 3, "is_polar": false, "nearest_neighbours_Å": {"Hg–Se": 2.43, "Cs–Se": 3.67}, "neighbours": {"Cs": "6 Se (2 at 3.67, 2 at 3.71 and 2 at 3.72 Å) [distorted CsSe₆ trigonal prism]", "Hg": "2 Se at 2.43 Å (180° apart)", "Se": "1 Hg at 2.43 Å and 6 Cs (2 at 3.67, 2 at 3.71 and 2 at 3.72 Å)"}, "shortest_distances_of_other_pairs_Å": {"Cs–Cs": 3.87}, "lowest_mixture_of_other_formulas": [{"formula": "Cs6HgSe4", "space_group": "P6_3mc", "share_of_atoms": 0.55, "formation_energy_eV_per_atom": -1.218, "structure_is_by_analogy": true}, {"formula": "Cs2Hg3Se4", "space_group": "Ibam", "share_of_atoms": 0.45, "formation_energy_eV_per_atom": -0.754, "structure_is_from": "the Materials Project"}], "energy_above_that_mixture_meV_per_atom": -37}, "measured": ["Measured at 100 K: a = 8.185 Å, b = 10.330 Å and c = 4.711 Å (Donsbach and Dehnen, Inorganic Chemistry Frontiers, 2016; COD 4349600). The relaxed volume is 0.3% larger. In the measured cell, the relaxed fractional coordinates put every atom within 0.03 Å of its measured place.", "The measured optical gap is 3 eV, at an unstated temperature, by diffuse reflectance, on a powder, taken here to be of the form with space group Pbam (Donsbach and Dehnen, Inorganic Chemistry Frontiers, 2017).", "Measured: band gap 2.9 eV (powder, diffuse reflectance).", "Measured: optical gap 2.9 eV (powder, diffuse reflectance onset).", "Measured: optical gap 3.0 eV (at an unstated temperature, by diffuse reflectance, on a powder).", "Measured: volume 39.83 Å³/atom (100 K, diffraction)."], "structure": {"cell": {"a": 8.221, "b": 10.265, "c": 4.734}, "sites": [["Cs", "4g", 0.1057, 0.3314, 0], ["Hg", "2b", 0, 0, 0.5], ["Se", "4h", 0.2282, 0.5933, 0.5]], "relaxed_in": "r²SCAN+rVV10", "before_relaxation": {"source": "a measured one from the Crystallography Open Database", "space_group": "Pbam", "cell": {"a": 8.185, "b": 10.33, "c": 4.711}, "sites": [["Cs", "4g", 0.1078, 0.3331, 0], ["Hg", "2b", 0, 0, 0.5], ["Se", "4h", 0.2302, 0.5944, 0.5]]}}, "notes_on_the_results": {"notes": ["The relaxed crystal is itself among the listed phases, and the Materials Project or the COD lists a sample in its space group.", "No moments survive from a start with parallel spins.", "The band gap is indirect, from a point near k = (0.35, 0, 0) to Γ. At their nearest, the two edges' k-points lie 0.26 Å⁻¹ apart. The least direct gap lies at Γ. Here k is in the reciprocal axes of the conventional cell."]}, "run_times": {"relaxation_and_ground_state": ["r²SCAN+rVV10 single point, 2 runs (10 atoms): 7 s (16 k-points) and 16 s (45 k-points, spin-polarised) on 4 vCPUs (AMD EPYC).", "r²SCAN+rVV10 relaxation, 2 runs (10 atoms): 8 s (96 k-points, 2 steps) and 12 s (45 k-points, 6 steps) on 16 vCPUs (AMD EPYC).", "r²SCAN+rVV10 single point with band energies (10 atoms, 45 k-points, bands at 54 k-points): 9 s on 16 vCPUs (AMD EPYC).", "r²SCAN+rVV10 single point with band energies, 2 runs (10 atoms, 45 k-points): 14 s (bands at 7 k-points) and 16 s (bands at 11 k-points) on 4 vCPUs (AMD EPYC).", "r²SCAN+rVV10+SOC single point with band energies (10 atoms, 16 k-points, bands at 14 k-points): 13 s on 16 vCPUs (AMD EPYC).", "Together these used 15 vCPU-minutes."]}}